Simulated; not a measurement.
{"formula": "CuCr3O8", "space_group": "C2/m", "property": "band gap and magnetic moments under pressure", "method": {"name": "r²SCAN+U (U = 1 eV on Cr), from cells of slightly less and more volume with the shape and atoms relaxed, at 0 K", "program": "dft", "known_error": "In our tests of r²SCAN on nine mostly stiff crystals without moments, the gap's dE/d ln V was on average 1.0 eV from the measured one and its dE/dP 7 meV per GPa, though a soft crystal's error per GPa can be many times that, and those tests say nothing of a magnet's slopes."}, "notes": ["The remaining notes are on the crystal's structure and ground state.", "r²SCAN binds monovalent Cu in oxides too weakly against divalent Cu and the metal, by about 0.1 eV for each Cu atom in our test against measurement. So it makes Cu₂O unstable against CuO and Cu, though the real one is stable.", "In our tests on oxides, the gap in r²SCAN with a U missed measured ones by 0.5 eV on average, and was about as often too wide as too narrow.", "r²SCAN+U can choose the wrong magnetic order, or give one to a crystal that really has none."], "caution": "Some of these results are doubtful; see the notes after them.", "values": {"gap_slope_with_pressure_meV_per_GPa": -9.2, "gap_slope_with_log_volume_eV": 0.51, "least_direct_gap_slope_with_log_volume_eV": 0.55, "log_moment_slope_with_log_volume": -0.64, "hydrostatic_bulk_modulus_GPa": 55.3}, "structure": {"cell": {"a": 8.155, "b": 5.496, "c": 6.291, "beta": 92.81}, "sites": [["Cu", "2a", 0, 0, 0], ["Cr", "2c", 0, 0, 0.5], ["Cr", "4i", 0.3535, 0, 0.2625], ["O", "4i", 0.2377, 0, 0.0469], ["O", "4i", 0.2351, 0, 0.4656], ["O", "8j", 0.0294, 0.2446, 0.7308]], "relaxed_in": "r²SCAN+U (U = 1 eV on Cr)", "starting_structure": "a calculated one from the Alexandria database"}, "ground_state": {"method": "r²SCAN+U", "program": "dft", "energy_above_hull_meV_per_atom": 41, "band_gap_eV": 0.3, "magnetic_order": "ferromagnetic"}, "notes_on_the_results": {"notes": ["With 1% less and more volume (steps of 0.01 in ln V), and the shape and atoms relaxed, in the same magnetic order, the pressure changes by +0.59 and −0.52 GPa, which is a bulk modulus of 55.3 GPa. Each 1% of volume changes a by 0.31%, b by 0.02% and c by 0.69%, and the angles too.", "The r²SCAN+U gap changes by −4 meV when squeezed and by +6 meV when stretched, so dE/d ln V is 0.51 eV and dE/dP is −9.2 meV per GPa.", "The least direct gap changes by −4 meV when squeezed and by +7 meV when stretched, so its dE/d ln V is 0.55 eV and its dE/dP is −9.9 meV per GPa.", "The integral of the spin density's size, which is 0.34 μB per atom, changes by +0.61% when squeezed and by −0.67% when stretched, so d ln m/d ln V is −0.64. The net moment doesn't change.", "A slope of under 1 eV in the volume is within the method's error, so even its sign is unsure."]}, "run_times": {"this_property": ["r²SCAN+U relaxation in a fixed cell, 7 runs (12 atoms, 288 k-points, spin-polarised): from 15 s (1 step) to 38 s (5 steps) on 16 vCPUs (AMD EPYC), summing to 3.5 min.", "r²SCAN+U single point with band energies, 3 runs (12 atoms, 288 k-points, spin-polarised): from 16 s (bands at 74 k-points) to 17 s (bands at 75 k-points) on 16 vCPUs (AMD EPYC), summing to 49 s.", "Together these used 68 vCPU-minutes."]}}